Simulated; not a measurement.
{"formula": "Sr6Mg23", "space_group": "Fm-3m", "property": "Bader charges", "method": {"name": "r²SCAN, with Bader's analysis of the density", "program": "our DFT code", "known_error": "In our tests on over 100 crystals, our DFT code's and VASP's mean charges of an element differed by 0.01 e in the median, and by about 0.3 e at most, in perchlorates, where our DFT code's match a calculation with all the electrons."}, "notes": ["Sites are numbered by element in the order of the structure's list, and are given only where an element's atoms differ by 0.05 e or more.", "A Bader charge is not an oxidation state: in a salt it's usually smaller, and in an alloy it also counts how the atoms share the space.", "Our own script averages the atoms' charges, and gives any maximum of the density on a bond between two like atoms of a non-metal or metalloid to those atoms.", "Electrons between the atoms, as in an electride, count as an atom's unless the density has a maximum there."], "values": {"mean_charges_e": {"Sr": 1.19, "Mg": -0.25}, "charges_of_unlike_sites_e": {"Mg1": 0.04, "Mg2": -0.91, "Mg3": 0.08, "Mg4": -0.14}, "mean_basin_volumes_Å3": {"Sr": 25.6, "Mg": 28.5}, "electrons_outside_the_atoms_per_formula_unit": 1.27}, "structure": {"cell": {"a": 14.894}, "sites": [["Sr", "24e", 0.2926, 0, 0], ["Mg", "4a", 0, 0, 0], ["Mg", "24d", 0, 0.25, 0.25], ["Mg", "32f", 0.1223, 0.1223, 0.1223], ["Mg", "32f", 0.3248, 0.3248, 0.3248]], "relaxed_in": "r²SCAN", "starting_structure": "a calculated one from the Materials Project"}, "ground_state": {"method": "r²SCAN", "program": "our DFT code", "energy_above_hull_meV_per_atom": 0, "magnetic_order": "none"}, "notes_on_the_results": {"notes": ["The density has maxima away from the nuclei, whose 1.27 electrons per formula unit belong to no atom."]}, "run_times": {"this_property": ["Our DFT code, r²SCAN single point with Bader charges (29 atoms, 5×5×5 k-mesh): 12 s on 16 vCPUs (AMD EPYC)."]}}